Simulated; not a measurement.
{"property": "hyperfine couplings of a paramagnetic defect, as ESR and ENDOR would see them", "host": "hafnon, HfSiO₄", "formula": "HfSiO4", "defect": "N on a site of O next to N on a site of O", "symbol": "N_O–N_O", "charge": -1, "spin_S": "1/2", "method": "Every coupling is calculated by DFT, and not measured, in the plane-wave PAW program VASP 6.6.1 (a patched build), with the tensors as in Szász, Hornos, Marsman and Gali (Phys. Rev. B 88, 075202). Each is under its method's name: the screened hybrid HSE06; DD-PBE0, an unscreened hybrid with a share of 1/ε∞ = 0.269 of exact exchange (with ε∞ from r²SCAN in our DFT code); the meta-GGA r²SCAN; or the GGA PBEsol. With less exact exchange a trapped carrier tends to spread further. The cell has 180 sites, on r²SCAN's lattice from our DFT code, with the Γ point alone, a cutoff of 400 eV and the PAW files Hf_sv, N, O and Si_GW. The starting structure and the spin came from an earlier search over sites, shapes and spins, in r²SCAN and HSE06 in our DFT code. HSE06 relaxed it at that spin, aiming at forces under 0.05 eV/Å. Each method was then made self-consistent at that one structure and spin, from HSE06's orbitals. The contact term includes VASP's perturbative term for the core's polarisation at N and O, which VASP finds with a GGA's potential in every method. It leaves out the frozen core's polarisation at Hf and Si. No quadrupole coupling is given for Hf, as the field gradient there depends too much on the PAW file or on spin–orbit coupling. The calculation is scalar-relativistic, with no spin–orbit coupling, and so has no g shift and no orbital term. It has no vibrations either. Nuclear spins, moments and abundances are from EasySpin's table, after Stone (IAEA INDC(NDS)-0658 and 0650).", "lab_check": "For nuclei other than transition-metal guests' own, the method passed its check against 73 measured couplings of 45 centres: HSE06's median error in a coupling's size was 7%, with 65 within 30%. DD-PBE0's was 7%, r²SCAN's 10% and PBEsol's 19%. HSE06's median error in 16 measured quadrupole couplings' sizes was 8%, and 58 of 71 centres had the point group of their source's model. Signs weren't checked, and many of the measured values were read from abstracts or from others' tables. Another 8 measured centres have no finished calculation.", "known_error": "In tests in HSE06 on a few centres, the largest coupling of the atom with the most spin changed by up to 7% in a cell twice as large (5 centres, in SiC, AlN, Si₃N₄ and HfO₂), by up to 3% with a higher cutoff and finer grids (9 centres), and by under 1% when relaxed further (10). In the first two of those tests, weaker couplings changed by up to 11% and 6%. All of those were at the Γ point. For five more centres in smaller cells of InGaZnO₄, In₂O₃ and ZnO, three of them at a mean-value point, the higher cutoff and finer grids changed none by over 4%. In narrower gaps the spin reaches further, and the errors are larger: for Se⁺ in Si, in PBEsol, 512 sites on a mesh changed the nearest Si's coupling by about 20%, and a weaker one by over a factor of two. Each PAW file was tested on a few small radicals or free ions, against all-electron X2C in PySCF in the same functional, with the coupling's operator by our own code. Each isotope below has VASP's error in a for the worst test with s-like spin, and for the worst with pure p or d spin, whose a comes from polarisation alone, where there was such a test. Those errors are percentages of the all-electron HSE06 value, and a positive one lies on the side away from zero. With p or d spin, much of r²SCAN's and PBEsol's difference from HSE06 in a is this error in the core's treatment, so b and the atoms' spins compare the functionals more fairly. The field gradients weren't tested in that way. Quadrupole couplings of B, Zn, Ga, Ge and In may be somewhat off. Searching 61 defects again, with three times the random moves, found a lower state at 7 of their 183 stable charges (4%).", "definitions": "Couplings are for H = S·A·I, with the state's whole spin S, and include the sign of the isotope's magnetic moment. The isotropic part a is the contact term. The axial part b is half of the dipolar principal value of largest size, so an axial tensor has a + 2b along its axis and a − b across it. At g = 2, 28.0 MHz splits a line by 1 mT. Vzz is the electric field gradient's principal value of largest size, and η is |Vxx − Vyy|/|Vzz|. In the methods other than HSE06, b and Vzz are from the principal values whose axes lie nearest to HSE06's. An atom's spin is the net spin, in electrons, of all the space that is nearer to it than to any other atom, so a vacancy's is shared among its neighbours. The parts by angular momentum are those within its PAW sphere, which misses much of a diffuse orbital and can take in some of a neighbour's. Places are in Å from the defect's middle. They and the axes are in the Cartesian frame of the primitive cell below. A small v is a vacancy.", "notes": ["In the search this charge was never the lowest, at any Fermi level in the gap, so it would be seen only out of equilibrium, as after light or irradiation."], "structure_in_HSE06": {"in_words": "One N lies on a 3-fold site of O, with 1 Si at 1.65 Å and 2 Hf at 2.03 to 2.19 Å. One N lies on a 3-fold site of O, with 1 Si at 1.70 Å and 2 Hf at 2.14 to 2.24 Å. Those two atoms are 2.74 Å apart.", "atoms_as_element_x_y_z_spin": ["N 0.59 -1.00 -0.73 0.15", "N -0.59 1.00 0.73 0.76", "Si 0.62 -2.24 0.36 0.00", "Si 0.69 1.02 1.85 0.01", "Hf 0.61 0.99 -1.16 -0.02", "Hf -2.69 1.03 0.31 0.00", "Hf 0.61 -2.19 -2.56 0.01", "O -1.49 1.06 -1.60 0.00", "O 0.62 -3.50 -0.69 0.00", "O 1.92 1.07 0.81 0.01", "O 0.62 -0.17 -3.12 0.00", "O 0.64 2.24 2.93 0.01", "O -0.59 -2.30 1.47 0.00", "O 0.68 -0.19 2.94 0.01", "O 1.83 -2.30 1.47 0.00", "O 0.62 3.13 -0.74 0.01", "O -2.70 -0.19 2.25 0.00", "O -2.68 2.25 2.25 0.01", "O -1.49 -2.29 -2.25 0.00", "O 2.71 -2.27 -2.24 0.00"]}, "spin_on_all_atoms_by_element": {"HSE06": {"Hf": -0.01, "N": 0.91, "O": 0.08, "Si": 0.01}, "DD-PBE0": {"Hf": -0.01, "N": 0.91, "O": 0.08, "Si": 0.01}, "r²SCAN": {"Hf": -0.01, "N": 0.89, "O": 0.1, "Si": 0.01}, "PBEsol": {"Hf": 0.01, "N": 0.84, "O": 0.13, "Si": 0.02}}, "isotopes": {"¹⁴N": {"I": "1", "γ/2π_MHz/T": 3.078, "Q_barn": 0.02044, "natural_abundance_percent": 99.632, "tests_on_radicals": {"with s-like spin": {"all_electron_a_in_HSE06_MHz": 127, "VASP's_error_percent": {"HSE06": 2, "r²SCAN": 13, "PBEsol": 5}}, "with pure p spin": {"all_electron_a_in_HSE06_MHz": 26.2, "VASP's_error_percent": {"HSE06": 6, "r²SCAN": 67, "PBEsol": 22}}, "VASP's_error_in_b_in_HSE06_percent": 3}}, "²⁹Si": {"I": "1/2", "γ/2π_MHz/T": -8.465, "natural_abundance_percent": 4.6832, "tests_on_radicals": {"with s-like spin": {"all_electron_a_in_HSE06_MHz": -416, "VASP's_error_percent": {"HSE06": 1, "r²SCAN": -5, "PBEsol": 2}}, "with pure p spin": {"all_electron_a_in_HSE06_MHz": -145, "VASP's_error_percent": {"HSE06": 3, "r²SCAN": -15, "PBEsol": 8}}, "VASP's_error_in_b_in_HSE06_percent": -1}}, "¹⁷⁷Hf": {"I": "7/2", "γ/2π_MHz/T": 1.728, "Q_barn": 3.37, "natural_abundance_percent": 18.6, "tests_on_radicals": {"with pure d spin": "none", "with s-like spin": {"all_electron_a_in_HSE06_MHz": 511, "VASP's_error_percent": {"HSE06": 10, "r²SCAN": 10, "PBEsol": 12}}, "VASP's_error_in_b_in_HSE06_percent": -7}}, "¹⁷O": {"I": "5/2", "γ/2π_MHz/T": -5.774, "Q_barn": -0.0256, "natural_abundance_percent": 0.038, "tests_on_radicals": {"with s-like spin": {"all_electron_a_in_HSE06_MHz": -275, "VASP's_error_percent": {"HSE06": 3, "r²SCAN": 15, "PBEsol": 6}}, "with pure p spin": {"all_electron_a_in_HSE06_MHz": -58.8, "VASP's_error_percent": {"HSE06": 5, "r²SCAN": 69, "PBEsol": 19}}, "VASP's_error_in_b_in_HSE06_percent": 2}}}, "about_the_shells": "No symmetry was imposed on the runs. The approximate point group has those of the crystal's operations that keep the nearby atoms within 0.07 Å (0.2 Å in a flexible network, if its bonds match), and the main spins and their couplings within 15%, in HSE06 or on a mesh if one was run. Spins and tensors are averaged over it, since the supercell and its k-point often have less symmetry than the defect. Where they split like nuclei by more than that, the group found is too low. A shell is the nuclei of one element that lie about as far from the defect's middle and whose principal values match within about 5% of the largest, by symmetry or by chance. Its values are their mean, and its place, neighbours and axis are those of one of them. Only the defect's own atoms, those with the most spin and the most strongly coupled are given, and none that lies nearly as close to the defect's image in the next cell. The values are for one frozen structure, whose spin can be gathered on fewer atoms than ESR finds. A real centre that hops or tunnels between like distortions shows their average, and one on another of the host's sites may differ.", "approximate_point_group": "C1", "shells": [{"nucleus": "¹⁴N", "count": 1, "role": "the defect's own and the one with the most spin in HSE06", "place_Å": "-0.59 1.00 0.73", "neighbours": "1 Si at 1.70 Å and 2 Hf at 2.14 to 2.24 Å", "spin_on_each_atom": {"HSE06": 0.76, "DD-PBE0": 0.772, "r²SCAN": 0.718, "PBEsol": 0.614}, "spin_in_its_sphere_in_HSE06": {"s": 0.017, "p": 0.482}, "isotropic_a_MHz": {"HSE06": 22.1, "DD-PBE0": 22.3, "r²SCAN": 42.6, "PBEsol": 14.7}, "core's_part_of_a_in_HSE06_MHz": -34.7, "axial_b_MHz": {"HSE06": 34.8, "DD-PBE0": 35.3, "r²SCAN": 33.6, "PBEsol": 27.8}, "principal_values_in_HSE06_MHz": [91.7, -13.3, -12.1], "axis_of_b_in_HSE06": "-0.07 0.99 0.12", "quadrupole_coupling_eQVzz/h_MHz": {"HSE06": 5.35, "DD-PBE0": 5.44, "r²SCAN": 5.08, "PBEsol": 4.34}, "η_in_HSE06": 0.28}, {"nucleus": "¹⁴N", "count": 1, "role": "the defect's own", "place_Å": "0.59 -1.00 -0.73", "from_the_nearest_atom_with_the_most_spin_Å": 2.74, "neighbours": "1 Si at 1.65 Å and 2 Hf at 2.03 to 2.19 Å", "spin_on_each_atom": {"HSE06": 0.148, "DD-PBE0": 0.14, "r²SCAN": 0.176, "PBEsol": 0.228}, "spin_in_its_sphere_in_HSE06": {"s": 0.006, "p": 0.104}, "isotropic_a_MHz": {"HSE06": 11.8, "DD-PBE0": 11.8, "r²SCAN": 15.8, "PBEsol": 10.4}, "core's_part_of_a_in_HSE06_MHz": -7.54, "axial_b_MHz": {"HSE06": 7.65, "DD-PBE0": 7.29, "r²SCAN": 8.97, "PBEsol": 10.8}, "principal_values_in_HSE06_MHz": [27.1, 4.32, 3.92], "axis_of_b_in_HSE06": "0.68 -0.52 -0.53", "quadrupole_coupling_eQVzz/h_MHz": {"HSE06": 1.17, "DD-PBE0": 1.11, "r²SCAN": 1.39, "PBEsol": 1.8}, "η_in_HSE06": 0.55}, {"nucleus": "²⁹Si", "count": 1, "place_Å": "0.69 1.02 1.85", "from_the_nearest_atom_with_the_most_spin_Å": 1.7, "neighbours": "3 O at 1.62 to 1.63 Å and 1 N at 1.70 Å", "spin_on_each_atom": {"HSE06": 0.013, "DD-PBE0": 0.013, "r²SCAN": 0.01, "PBEsol": 0.013}, "spin_in_its_sphere_in_HSE06": {"s": -0.003, "p": -0.003, "d": 0.009}, "isotropic_a_MHz": {"HSE06": 31.2, "DD-PBE0": 31.7, "r²SCAN": 31.1, "PBEsol": 24.2}, "axial_b_MHz": {"HSE06": 1.08, "DD-PBE0": 1.08, "r²SCAN": 0.96, "PBEsol": 1.04}, "principal_values_in_HSE06_MHz": [33.3, 31.0, 29.3], "axis_of_b_in_HSE06": "0.87 0.17 -0.46"}, {"nucleus": "¹⁷⁷Hf", "count": 1, "place_Å": "-2.69 1.03 0.31", "from_the_nearest_atom_with_the_most_spin_Å": 2.14, "neighbours": "7 O at 2.11 to 2.29 Å and 1 N at 2.14 Å", "spin_on_each_atom": {"HSE06": 0.002, "DD-PBE0": 0.001, "r²SCAN": 0.0, "PBEsol": 0.005}, "spin_in_its_sphere_in_HSE06": {"s": -0.001, "d": -0.001}, "isotropic_a_MHz": {"HSE06": -21.5, "DD-PBE0": -22.1, "r²SCAN": -23.4, "PBEsol": -16.5}, "axial_b_MHz": {"HSE06": 1.09, "DD-PBE0": 1.11, "r²SCAN": 1.0, "PBEsol": 0.91}, "principal_values_in_HSE06_MHz": [-23.5, -21.7, -19.4]}, {"nucleus": "¹⁷⁷Hf", "count": 1, "place_Å": "0.61 0.99 -1.16", "from_the_nearest_atom_with_the_most_spin_Å": 2.24, "neighbours": "2 N at 2.03 to 2.24 Å and 6 O at 2.15 to 2.36 Å", "spin_on_each_atom": {"HSE06": -0.02, "DD-PBE0": -0.02, "r²SCAN": -0.019, "PBEsol": -0.014}, "spin_in_its_sphere_in_HSE06": {"s": -0.001, "p": -0.001, "d": -0.02}, "isotropic_a_MHz": {"HSE06": -20.1, "DD-PBE0": -20.5, "r²SCAN": -20.3, "PBEsol": -17.2}, "axial_b_MHz": {"HSE06": -0.59, "DD-PBE0": -0.6, "r²SCAN": -0.62, "PBEsol": -0.6}, "principal_values_in_HSE06_MHz": [-21.3, -19.8, -19.2], "axis_of_b_in_HSE06": "-0.63 -0.14 0.76"}, {"nucleus": "¹⁷⁷Hf", "count": 1, "place_Å": "0.61 -2.19 -2.56", "from_the_nearest_atom_with_the_most_spin_Å": 4.74, "neighbours": "7 O at 2.10 to 2.34 Å and 1 N at 2.19 Å", "spin_on_each_atom": {"HSE06": 0.01, "DD-PBE0": 0.01, "r²SCAN": 0.011, "PBEsol": 0.013}, "spin_in_its_sphere_in_HSE06": {"p": 0.001, "d": 0.008}, "isotropic_a_MHz": {"HSE06": 17.0, "DD-PBE0": 16.8, "r²SCAN": 18.4, "PBEsol": 18.7}, "axial_b_MHz": {"HSE06": 1.91, "DD-PBE0": 1.84, "r²SCAN": 2.08, "PBEsol": 2.56}, "principal_values_in_HSE06_MHz": [20.9, 15.2, 15.0], "axis_of_b_in_HSE06": "0.12 0.58 0.80"}, {"nucleus": "¹⁷O", "count": 1, "place_Å": "0.62 3.13 -0.74", "from_the_nearest_atom_with_the_most_spin_Å": 2.85, "neighbours": "1 Si at 1.62 Å and 2 Hf at 2.18 to 2.23 Å", "spin_on_each_atom": {"HSE06": 0.013, "DD-PBE0": 0.013, "r²SCAN": 0.015, "PBEsol": 0.015}, "spin_in_its_sphere_in_HSE06": {"s": 0.001, "p": 0.011}, "isotropic_a_MHz": {"HSE06": -7.98, "DD-PBE0": -8.06, "r²SCAN": -8.12, "PBEsol": -7.02}, "core's_part_of_a_in_HSE06_MHz": 1.8, "axial_b_MHz": {"HSE06": -2.57, "DD-PBE0": -2.56, "r²SCAN": -2.76, "PBEsol": -2.68}, "principal_values_in_HSE06_MHz": [-13.1, -5.46, -5.37], "axis_of_b_in_HSE06": "0.46 0.75 -0.47", "quadrupole_coupling_eQVzz/h_MHz": {"HSE06": 2.7, "DD-PBE0": 2.69, "r²SCAN": 2.47, "PBEsol": 2.47}, "η_in_HSE06": 0.92}, {"nucleus": "¹⁷O", "count": 1, "place_Å": "0.64 2.24 2.93", "from_the_nearest_atom_with_the_most_spin_Å": 2.81, "neighbours": "1 Si at 1.63 Å and 2 Hf at 2.12 to 2.25 Å", "spin_on_each_atom": {"HSE06": 0.014, "DD-PBE0": 0.014, "r²SCAN": 0.017, "PBEsol": 0.018}, "spin_in_its_sphere_in_HSE06": {"s": 0.001, "p": 0.012}, "isotropic_a_MHz": {"HSE06": -3.52, "DD-PBE0": -3.58, "r²SCAN": -4.16, "PBEsol": -2.77}, "core's_part_of_a_in_HSE06_MHz": 2.05, "axial_b_MHz": {"HSE06": -2.8, "DD-PBE0": -2.77, "r²SCAN": -3.15, "PBEsol": -3.11}, "principal_values_in_HSE06_MHz": [-9.11, -0.78, -0.66], "axis_of_b_in_HSE06": "0.62 0.12 0.77", "quadrupole_coupling_eQVzz/h_MHz": {"HSE06": -2.73, "DD-PBE0": -2.74, "r²SCAN": -2.51, "PBEsol": -2.38}, "η_in_HSE06": 1.0}], "agreement_between_methods": {"about": "Each is against HSE06. The overlap is 1 − Σ|s − s′|/Σ(|s| + |s′|) over all atoms, and is 1 where their spins are the same. The counts and the mean are over the shells above that have a principal value of 5 MHz or more in HSE06, and the mean is of the changes' sizes, in the principal value whose axis lies nearest to that of HSE06's largest. DD-PBE0 has nearly HSE06's share of exact exchange in this host, so their agreement is little test.", "DD-PBE0": {"overlap_of_the_atoms'_spins": 0.99, "shells_with_the_same_sign_of_a": "8 of 8", "same_strongest_shell": true, "mean_change_in_the_largest_principal_value_percent": 2}, "r²SCAN": {"overlap_of_the_atoms'_spins": 0.95, "shells_with_the_same_sign_of_a": "8 of 8", "same_strongest_shell": true, "mean_change_in_the_largest_principal_value_percent": 10}, "PBEsol": {"overlap_of_the_atoms'_spins": 0.86, "shells_with_the_same_sign_of_a": "8 of 8", "same_strongest_shell": true, "mean_change_in_the_largest_principal_value_percent": 15}}, "host_crystal": {"space_group": "I4_1/amd", "primitive_cell_Å": ["3.2906 3.2906 2.9854", "-3.2906 -3.2906 2.9854", "3.2906 -3.2906 -2.9854"], "supercell_matrix": [[3, 1, 1], [-1, 0, 2], [-2, -3, -2]], "nearest_image_Å": 13.7}, "run_times": ["a rough start in PBEsol or PBEsol+U, an HSE06 relaxation, and the couplings in HSE06 and then in the three other methods, in VASP (180 atoms): 11,208 s on 16 vCPUs (Intel Xeon)."]}